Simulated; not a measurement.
{"formula": "KHCO2", "space_group": "Cmcm", "property": "spin–orbit splittings at the band edges", "method": {"name": "r²SCAN with spin–orbit coupling", "program": "dft", "known_error": "In our tests on 11 semiconductors with no atom heavier than tellurium, r²SCAN's split-off energies were typically 5% under the measured ones (in Carrier and Wei, arXiv:cond-mat/0403409), while its gaps are usually too narrow, and its spin splittings have had only one test against measurement (Sakano et al., arXiv:1205.3005)."}, "notes": ["The bands, and so the gap, were made self-consistent with spin–orbit coupling, with no atom moved.", "The crystal has an inversion, which with time reversal keeps every level twofold, so no band's spins are split.", "Coordinates of k are in the reciprocal axes of the conventional cell.", "The remaining notes are on the crystal's structure and ground state.", "The gap in r²SCAN is typically 20 to 30% too narrow, by our tests."], "values": {"r²SCAN_gap_without_the_coupling_eV": 4.79, "r²SCAN_gap_with_the_coupling_eV": 4.79, "valence_top_at": "zone-boundary point k = (0, 1, 0)", "conduction_bottom_at": "zone-boundary point k = (0, 1, 0)", "valence_spin_splitting_meV": 0, "valence_spin_splitting_coefficient_α_eV_Å": 0, "conduction_spin_splitting_meV": 0, "conduction_spin_splitting_coefficient_α_eV_Å": 0}, "structure": {"cell": {"a": 5.895, "b": 6.75, "c": 6.88}, "sites": [["K", "4a", 0, 0, 0], ["H", "4c", 0, 0.4375, 0.25], ["C", "4c", 0, 0.6016, 0.25], ["O", "8g", 0.1897, 0.6872, 0.25]], "relaxed_in": "r²SCAN", "starting_structure": "a calculated one from the Materials Project"}, "ground_state": {"method": "r²SCAN", "program": "dft", "energy_above_hull_meV_per_atom": 96, "magnetic_order": "none"}, "notes_on_the_results": {"notes": ["Without the coupling, neither edge is a threefold level that lies clear of the other bands, so no split-off energy is given."]}, "run_times": {"this_property": ["r²SCAN+SOC single point with band energies (10 atoms, 72 k-points, with a search for the band edges over many further k-points): 7 s on 16 vCPUs (AMD EPYC)."]}}